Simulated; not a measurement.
{"formula": "La2ThPN5", "space_group": "I4/mcm", "property": "spin–orbit splittings at the band edges", "method": {"name": "r²SCAN with spin–orbit coupling", "program": "dft", "known_error": "In our tests on 11 semiconductors with no atom heavier than tellurium, r²SCAN's split-off energies were typically 5% under the measured ones (in Carrier and Wei, arXiv:cond-mat/0403409), while its gaps are usually too narrow, and its spin splittings have had only one test against measurement (Sakano et al., arXiv:1205.3005)."}, "notes": ["The bands, and so the gap, were made self-consistent with spin–orbit coupling, with no atom moved.", "The crystal has an inversion, which with time reversal keeps every level twofold, so no band's spins are split.", "Coordinates of k are in the reciprocal axes of the conventional cell.", "The remaining notes are on the crystal's structure and ground state.", "The gap in r²SCAN is typically 20 to 30% too narrow, by our tests."], "values": {"r²SCAN_gap_without_the_coupling_eV": 1.52, "r²SCAN_gap_with_the_coupling_eV": 1.46, "valence_top_at": "Γ", "conduction_bottom_at": "zone-boundary point k = (0, 0, 1)", "valence_spin_splitting_meV": 0, "valence_spin_splitting_coefficient_α_eV_Å": 0, "conduction_spin_splitting_meV": 0, "conduction_spin_splitting_coefficient_α_eV_Å": 0}, "structure": {"cell": {"a": 6.755, "c": 11.035}, "sites": [["La", "8h", 0.1756, 0.6756, 0], ["Th", "4a", 0, 0, 0.25], ["P", "4b", 0, 0.5, 0.25], ["N", "4c", 0, 0, 0], ["N", "16l", 0.1379, 0.6379, 0.34]], "relaxed_in": "r²SCAN", "starting_structure": "a calculated one from the Alexandria database"}, "ground_state": {"method": "r²SCAN", "program": "dft", "energy_above_hull_meV_per_atom": 1, "magnetic_order": "none"}, "notes_on_the_results": {"notes": ["Without the coupling, neither edge is a threefold level that lies clear of the other bands, so no split-off energy is given."]}, "run_times": {"this_property": ["r²SCAN+SOC single point with band energies (18 atoms, 32 k-points, with a search for the band edges over many further k-points): 10 s on 16 vCPUs (AMD EPYC)."]}}